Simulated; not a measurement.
{"subject": "2H-MoTe₂ with Si on 2.08% of the Te sites (5.4×10²⁰ cm⁻³)", "series": ["Dopants on 2.08% of the Te sites of 2H-MoTe₂ (5.4×10²⁰ cm⁻³)", "Si on Te in 2H-MoTe₂"], "host": {"name": "2H-MoTe₂", "space_group": "P6_3/mmc", "conventional_vectors_ang": {"a": [3.542, 0.0, 0.0], "b": [-1.771, 3.068, 0.0], "c": [0.0, 0.0, 14.181]}, "about": "Its lattice was relaxed beforehand in our DFT code, with r²SCAN+rVV10. It's the bulk layered crystal, and not a monolayer. Where the cell has several layers, only one holds a dopant.", "conduction_edge_at": "0.58 of the way from Γ to K", "valence_edge_at": "Γ"}, "cell": {"about": "One neutral dopant in a periodic cell with the undoped lattice, so the dopants form an ordered array, all of them substitutional, with no pairs, clusters or compensating defects. It doesn't show whether so much can be dissolved, or how much of it would be active in a real sample. In particular, one neutral dopant can't form a negative DX centre by taking another's electron.", "formula": "Mo24Te47Si", "nearest_dopants_apart_ang": 12.3, "vectors_ang": [[0.0, 12.271, 0.0], [-10.627, 6.135, 0.0], [0.0, 0.0, 14.181]]}, "structure": {"method": "r²SCAN+rVV10 in VASP 6.6.1 (our patched build), on a k-mesh of 3×3×3, through Γ, with our own optimiser. PBEsol first relaxed 6 starts with no symmetry in a cell of 72 atoms: the dopant on its site, with its neighbours moved out or in, with a bond broken in either of two ways, and shaken. r²SCAN+rVV10 then relaxed the lowest few there, each with the symmetry that it nearly had, and the best once more with no symmetry and a bond stretched. A form with less symmetry is taken only if it's lower by about 0.03 eV. In r²SCAN+rVV10, a dopant whose valence differs from the replaced atom's began with a moment, and unless one is given lost it, or was lower without it. A hybrid's own relaxation, which wasn't run, might trap a carrier that this leaves free.", "site": "Te site, beside 3 Mo", "point_group": "3m", "keeps_the_site's_symmetry": true, "dopant's_move_ang": 0.82, "bonds_ang": ["Mo 2.442", "Mo 2.442", "Mo 2.442", "Te 2.668"], "the_replaced_atom's_bonds_ang": ["Mo 2.722", "Mo 2.722", "Mo 2.722"], "atoms_near_the_dopant_ang": ["Si 0.000 0.000 0.000", "Mo 0.000 2.224 1.010", "Mo -1.926 -1.112 1.010", "Mo 1.926 -1.112 1.010", "Te 0.000 0.000 2.668", "Te -1.760 3.048 -0.861", "Te 3.520 0.000 -0.861", "Te 1.760 3.049 -0.861", "Te -1.760 -3.048 -0.861", "Te -3.520 0.000 -0.861", "Te 1.760 -3.048 -0.861", "Mo 3.468 2.002 0.970", "Mo 0.000 -4.004 0.970", "Mo -3.468 2.002 0.970"]}, "lattice_strain": {"method": "r²SCAN+rVV10 in VASP 6.6.1 (our patched build): the doped cell's stress, less the undoped cell's and corrected for the plane waves' cutoff and the forces left on its atoms, over the host's stiffness. This is the strain that would free the cell, to first order, averaged over the dopant's orientations. It includes the free carriers' own effect. The bands below are at the undoped lattice, and the gap's further change is the undoped host's under this strain, in r²SCAN+rVV10.", "known_error": "Against measured lattices, for 17 dopants in Si, Ge, diamond, GaAs, GaSb and two oxides, the median error in the strain over the dopants' density was 0.25 Å³, or 9%, with every sign right, which passed our check. In those oxides, Nb's in SrTiO₃ was 1% too large, and Sn's in In₂O₃ 37% too small. It has no layered host.", "mean_linear_strain_percent": 0.001, "by_axis_percent": {"across c": 0.05, "along c": -0.098}, "linear_strain_over_the_dopants'_density_ang3": 0.01, "gap's_further_change_eV": -0.006}, "bands": {"method": "Each method is a self-consistent run in VASP 6.6.1 (our patched build) on the structure above, with a Gaussian smearing of 0.08 eV and no spin–orbit coupling. Our own script unfolds its orbitals by projecting them on the host's Bloch states. A doped cell's band edge is where most of the weight of the host's edge state has gone, so the dopant's own states may lie in the gap beyond it. Where the dopant splits degenerate states, an edge or valley is the mean of those that fold onto one k-point of the cell. Changes are from the same cell with no dopant, and an edge's own shift is against the mean potential at the cores of the host's atoms beyond the dopant's neighbours. A share on an atom is that of the weight within all the atoms' spheres. Carriers count as free where over half of their orbital (or 35%, if that gives a whole number of them) lies on the host's few states nearest the edge, or nearly all on its nearest dozen, and the edge itself holds some. Two filled orbitals that share one such state evenly count as one. The plane waves reach 330 eV, with the PAW files Mo_sv, Si_GW and Te_GW.", "known_error": "Which of a dopant's carriers are bound, and its own levels, weren't checked against measurements, and one dopant in a cell can't be a mixture of charge states. Mo on 6.25% of In₂O₃'s In sites has no free electrons here in HSE06, though measured Mo-doped films have 2 to 5×10²⁰ cm⁻³. In our tests on F in ZnO and Al in Si, a cutoff of 620 eV with finer grids moved the meta-GGAs' change of gap, Fermi level and mass by at most 1%. For Al in 54 atoms of Si, a finer k-mesh moved HSE06's by 3%, 1% and under 1%. The array's shape matters. For 147 dopants in two shapes of cell, scaled to one concentration, r²SCAN's change of gap differed by a median of 0.012 eV (28% of it), and for one in ten by over 0.04 eV, or more than its own size.", "HSE06, a screened hybrid": {"k_mesh": "2×2×2, shifted off Γ", "spin": "It was run without spin.", "outcome": "It gives no free carriers.", "undoped_gap_eV": 1.18, "gap_change_eV": 0.024, "conduction_edge": {"shift_eV": 0.004, "weight_kept_percent": 93, "on_the_dopant_percent": 0.2, "split_between": [{"shift_eV": -0.007, "weight_percent": 82}, {"shift_eV": 0.064, "weight_percent": 9}]}, "valence_edge": {"shift_eV": -0.02, "weight_kept_percent": 95, "on_the_dopant_percent": 0.1}, "gap_between_the_cell's_filled_and_empty_bands_at_the_k_points_run_eV": 1.194, "next_valleys": [{"band": "conduction", "at": "K", "from_the_edge_when_undoped_eV": 0.176, "change_eV": -0.008}, {"band": "valence", "at": "K", "from_the_edge_when_undoped_eV": 0.052, "change_eV": 0.011}], "valence_band_at_the_level_that_one_hole_for_each_dopant_would_reach": {"slope_over_the_undoped_band's": 0.77, "at_each_pair_of_k_points": [0.78, 0.76], "with_only_the_seven_nearest_put_down_to_the_array": 0.71, "with_the_array's_own_slowing": 0.69, "weight_kept_percent": 79, "on_the_dopant_percent": 0.4, "on_the_replaced_atom_when_undoped_percent": 0.6}}, "r²SCAN, a meta-GGA": {"k_mesh": "5×5×5, through Γ", "spin": "It was run without spin.", "outcome": "It gives no free carriers.", "undoped_gap_eV": 0.878, "gap_change_eV": 0.02, "conduction_edge": {"shift_eV": 0.002, "weight_kept_percent": 92, "on_the_dopant_percent": 0.2, "split_between": [{"shift_eV": -0.009, "weight_percent": 80}, {"shift_eV": 0.055, "weight_percent": 10}]}, "valence_edge": {"shift_eV": -0.018, "weight_kept_percent": 95, "on_the_dopant_percent": 0.1}, "gap_between_the_cell's_filled_and_empty_bands_at_the_k_points_run_eV": 0.886, "next_valleys": [{"band": "conduction", "at": "K", "from_the_edge_when_undoped_eV": 0.139, "change_eV": -0.002}, {"band": "valence", "at": "K", "from_the_edge_when_undoped_eV": 0.071, "change_eV": 0.011}], "valence_band_at_the_level_that_one_hole_for_each_dopant_would_reach": {"slope_over_the_undoped_band's": 0.76, "at_each_pair_of_k_points": [0.77, 0.75], "with_only_the_seven_nearest_put_down_to_the_array": 0.7, "with_the_array's_own_slowing": 0.68, "weight_kept_percent": 80, "on_the_dopant_percent": 0.4, "on_the_replaced_atom_when_undoped_percent": 0.6}}, "TASK, a meta-GGA made for band gaps": {"k_mesh": "5×5×5, through Γ", "spin": "It was run without spin.", "outcome": "It gives no free carriers.", "undoped_gap_eV": 1.085, "gap_change_eV": 0.012, "conduction_edge": {"shift_eV": -0.006, "weight_kept_percent": 90, "on_the_dopant_percent": 0.2, "split_between": [{"shift_eV": -0.022, "weight_percent": 73}, {"shift_eV": 0.042, "weight_percent": 14}]}, "valence_edge": {"shift_eV": -0.019, "weight_kept_percent": 95, "on_the_dopant_percent": 0.1}, "gap_between_the_cell's_filled_and_empty_bands_at_the_k_points_run_eV": 1.081, "next_valleys": [{"band": "conduction", "at": "K", "from_the_edge_when_undoped_eV": 0.027, "change_eV": 0.01}, {"band": "valence", "at": "K", "from_the_edge_when_undoped_eV": 0.038, "change_eV": 0.014}], "valence_band_at_the_level_that_one_hole_for_each_dopant_would_reach": {"slope_over_the_undoped_band's": 0.72, "at_each_pair_of_k_points": [0.74, 0.71], "with_only_the_seven_nearest_put_down_to_the_array": 0.67, "with_the_array's_own_slowing": 0.66, "weight_kept_percent": 76, "on_the_dopant_percent": 0.5, "on_the_replaced_atom_when_undoped_percent": 0.6}}, "LAK, a meta-GGA made for gaps and bonding": {"k_mesh": "5×5×5, through Γ", "spin": "It was run without spin.", "outcome": "It gives no free carriers.", "undoped_gap_eV": 0.942, "gap_change_eV": 0.021, "conduction_edge": {"shift_eV": 0.003, "weight_kept_percent": 93, "on_the_dopant_percent": 0.2, "split_between": [{"shift_eV": -0.006, "weight_percent": 84}, {"shift_eV": 0.06, "weight_percent": 8}]}, "valence_edge": {"shift_eV": -0.018, "weight_kept_percent": 95, "on_the_dopant_percent": 0.2}, "gap_between_the_cell's_filled_and_empty_bands_at_the_k_points_run_eV": 0.951, "next_valleys": [{"band": "conduction", "at": "K", "from_the_edge_when_undoped_eV": 0.172, "change_eV": -0.005}, {"band": "valence", "at": "K", "from_the_edge_when_undoped_eV": 0.025, "change_eV": 0.011}], "valence_band_at_the_level_that_one_hole_for_each_dopant_would_reach": {"slope_over_the_undoped_band's": 0.72, "at_each_pair_of_k_points": [0.74, 0.71], "with_only_the_seven_nearest_put_down_to_the_array": 0.67, "with_the_array's_own_slowing": 0.65, "weight_kept_percent": 74, "on_the_dopant_percent": 0.4, "on_the_replaced_atom_when_undoped_percent": 0.6}}, "agreement": "The methods agree on the number of free carriers. At the undoped lattice the gap widens in HSE06, r²SCAN, TASK and LAK."}, "run_times": ["PBEsol relaxation of a doped cell in VASP, 6 runs (72 atoms): 817 to 3,532 s each on 8 vCPUs (AMD EPYC).", "r²SCAN+rVV10 relaxation of a doped cell in VASP, 2 runs (72 atoms): 1,707 to 5,349 s each on 32 vCPUs (AMD EPYC).", "r²SCAN bands of the doped cell in VASP (72 atoms): 3,625 s on 32 vCPUs (AMD EPYC).", "r²SCAN+rVV10 stress of the doped cell in VASP (72 atoms): 3,949 s on 32 vCPUs (AMD EPYC).", "r²SCAN+rVV10 stress of the undoped cell in VASP (72 atoms): 1,830 s on 32 vCPUs (AMD EPYC).", "r²SCAN bands of the undoped cell in VASP (72 atoms): 2,181 s on 32 vCPUs (Intel Xeon).", "TASK bands of the doped cell in VASP (72 atoms): 1,814 s on 32 vCPUs (AMD EPYC).", "TASK bands of the undoped cell in VASP (72 atoms): 1,296 s on 32 vCPUs (AMD EPYC).", "LAK bands of the doped cell in VASP (72 atoms): 1,894 s on 32 vCPUs (AMD EPYC).", "LAK bands of the undoped cell in VASP (72 atoms): 1,200 s on 32 vCPUs (Intel Xeon).", "HSE06 bands of the doped cell in VASP (72 atoms): 6,603 s on 32 vCPUs (AMD EPYC).", "HSE06 bands of the undoped cell in VASP (72 atoms): 7,781 s on 32 vCPUs (AMD EPYC)."]}